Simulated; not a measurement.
{"step": "H2* → 2 H*", "covered_by": "F*, 18 in the cell, or 11.4 a nm²", "face": "PtSi(011)", "about": "Part of a network of reactions for the thermal atomic layer deposition of PtSi on itself. The slab was cut from the crystal at rev-vdW-DF2's lattice (a = 5.657, b = 3.626, c = 5.967 Å), and is 8.2 Å thick, with its lowest 50% of atoms held and Si outermost. In rev-vdW-DF2 it had the lowest surface energy of 37 endings of 9 low-index faces that aren't polar, each in its smallest cell, at chemical potentials midway between those of the film's equilibria with its two neighbouring solids. In rev-vdW-DF2's tests of this slab with Cl, CO and an adatom, a finer k-mesh than the energies' moved an energy of adsorption by up to 0.02 eV (1.4%), and more held layers by 0.11 eV (9.7%), where the percentages are of those energies' mean size.", "method": "Plane-wave PAW DFT in our DFT code. rev-vdW-DF2 made the structures and vibrations, from starts that learned potentials proposed, and r²SCAN+rVV10, optB88-vdW and RPBE are single points on those structures. optB88-vdW is close kin to rev-vdW-DF2, so their agreement shows little. RPBE has no dispersion, so it binds large fragments too weakly, to the slab and to each other. A star marks what is adsorbed. Energies are electronic, with no zero-point energy unless they say so. PET-MAD ran with D3 dispersion. The slab is Pt48Si48, with its lowest 48 atoms held, in a cell of 1.58 nm² by 25 Å, with a dipole correction. Its k-mesh is 2×2 shifted for structures and 2×2 shifted for energies, which are extrapolated from a Gaussian smearing of 0.2 eV. Each energy had a search for lower electronic states. rev-vdW-DF2's also tested for a magnet, and the other methods have spin only where it found one. In a bond or a structure the slab's atoms are marked (s) and the layer's (l), and z is from the slab's highest atom under the layer alone. Atoms count as bonded within 1.22 times the sum of their covalent radii plus 0.1 Å, and hollows of different stacking aren't told apart. Wavenumbers are with the slab held still, so by the reduced mass the stretch of a bond to one of its atoms is too low, by up to about half where that atom is much the lighter. The layer is held still too, so the stretch of a heavy atom's bond to one of its light atoms can be several times too low. The layer's copies are spectators, and whatever the equation names is added to them. Every structure has that same count, which stay whole on the slab but are arranged anew, and its energy is taken against the layer alone, as its own search arranged it, which needn't be the lowest way. What is added can squeeze the spectators into the rest of a small cell, which can cost more than on a wide face at this coverage. Only a metal atom that is added, bare or in a complex, may bond to spectators, and not if one of its ligands is their like. Any other bond to one counts as another species, and so as another step. Whether such a layer would form, or last at a process's temperature, isn't tested here. Each reactant and product is at its lowest found, in a cell of its own with the whole layer. But H2* was sought by landing the free molecule, so a lower form may lie behind a barrier. A path may pass through such a form, and the values still count from the given one.", "the_layer_alone_in_rev-vdW-DF2": {"copies_by_their_bonds": {"F to 1 Si": 16, "F to 2 Pt": 2}, "it_rebuilds_the_face": "It moves atoms of the slab by up to about 1.6 Å."}, "search": "The learned potential PET-MAD began 18 scans and 40 guesses with the bonds half made, tried tops in 80 further arrangements of the spectators, and refined the lowest. A further search put DFT's top on the clean face among the spectators. DFT tried only the lowest few paths, and a lower one may exist. Moves between sites, of the spectators too, are taken to be faster than the step.", "known_errors": ["Against 15 barriers of small molecules on Ru, Rh, Ir and NiAl, derived from measurements (three are those of functionals that match molecular beams, one of them RPBE), the mean absolute error was 0.41 eV (46% of the mean size) in rev-vdW-DF2, 0.50 (55%) in r²SCAN+rVV10, 0.35 (39%) in optB88-vdW and 0.16 (18%) in RPBE. On average rev-vdW-DF2 put the 7 from the gas 0.56 eV (77%) too low, the 5 splittings on the surface 0.29 eV (31%) too low and the 3 recombinations 0.28 eV (22%) too high. In rev-vdW-DF2, 29 differences between them of over 0.2 eV (0.87 on average) were 58% off, and 86% had the right sign. So rev-vdW-DF2 missed our pass mark (0.2 eV and 25%, with differences under 50% off and 85% right in sign). RPBE met it. Trends between faces are barely tested. No measured case had a halogen, a precursor or a large ligand, or was on Mo or a silicide.", "That check is of clean faces. Among spectators only two values were checked, water's binding among O on Ru and CO's barrier to burning among O on Rh (with 0.44 of a layer, against the measured 0.5), and the mean absolute error was 0.18 eV (20% of the mean size) in rev-vdW-DF2, 0.33 (37%) in r²SCAN+rVV10, 0.18 (21%) in optB88-vdW and 0.27 (30%) in RPBE. These are too few for a pass.", "A lower arrangement may exist. A fragment that is no step's reactant has seldom had such a start.", "Of 161 random states and tops on covered faces, a search twice as long from another seed found one lower by over 0.1 eV for 29 (18%), by 1.12 eV at most, and only a higher one for 25. It found one for 1 of the 2 that had none.", "In 14 random cases with no spin in the narrower cells, VASP's r²SCAN+rVV10 gave the saddles' heights over their two ends within 0.008 eV of this program's on average (1.0% of their mean size), and 0.04 eV at worst."], "outcome": "The top is a saddle that was converged on DFT's forces, with a negative curvature along its mode. DFT relaxations from its two sides gave the structures before and after it. Those could stop at 0.05 eV/Å, so either may be a shelf and no true minimum.", "top_above_the_reactants_eV": {"covered": {"rev-vdW-DF2": 1.4, "r²SCAN+rVV10": 1.3, "optB88-vdW": 1.56, "RPBE": 1.74, "range": "0.44 eV, 29% of their mean size (0.26 eV without RPBE)"}, "clean": {"rev-vdW-DF2": 0.43, "r²SCAN+rVV10": 0.31, "optB88-vdW": 0.5, "RPBE": 0.5}}, "top_above_the_free_molecule_eV": {"covered": {"rev-vdW-DF2": 1.33, "r²SCAN+rVV10": 1.25, "optB88-vdW": 1.47, "RPBE": 1.74, "range": "0.49 eV, 34% of their mean size (0.22 eV without RPBE)", "signs": "agree"}, "clean": {"rev-vdW-DF2": 0.37, "r²SCAN+rVV10": 0.26, "optB88-vdW": 0.43, "RPBE": 0.51}}, "top_above_the_products_eV": {"covered": {"rev-vdW-DF2": 0.93, "r²SCAN+rVV10": 1.0, "optB88-vdW": 0.96, "RPBE": 1.04, "range": "0.11 eV, 11% of their mean size (0.07 eV without RPBE)"}, "clean": {"rev-vdW-DF2": 1.66, "r²SCAN+rVV10": 1.9, "optB88-vdW": 1.7, "RPBE": 1.7}}, "reaction_energy_eV": {"covered": {"rev-vdW-DF2": 0.47, "r²SCAN+rVV10": 0.3, "optB88-vdW": 0.6, "RPBE": 0.7, "range": "0.40 eV, 77% of their mean size (0.30 eV without RPBE)", "signs": "agree"}, "clean": {"rev-vdW-DF2": -1.23, "r²SCAN+rVV10": -1.59, "optB88-vdW": -1.2, "RPBE": -1.2}}, "rise_of_the_top_from_the_clean_face_eV": {"rev-vdW-DF2": 0.96, "r²SCAN+rVV10": 0.98, "optB88-vdW": 1.04, "RPBE": 1.24, "range": "0.28 eV, 27% of their mean size (0.08 eV without RPBE)", "signs": "agree"}, "rates": {"about": "By transition-state theory, at kT/h over the highest in free energy of the top and the two sides, with no tunnelling, diffusion or count of equivalent paths. Where two fragments meet, a constant is per site, and is to be multiplied by both coverages. The adsorbate's atoms vibrate harmonically on a rigid slab, with imaginary modes and those under 50 cm⁻¹ raised to that, which understates the entropy of what is loosely bound. They leave out the layer's own vibrations and the entropy of its arrangements.", "°C": [200, 300, 400], "forward": {"rev-vdW-DF2_zero_point_change_to_the_top_eV": -0.01, "rev-vdW-DF2_prefactor_over_the_top_at_300_°C_per_s": "5.7e+10", "log10_rate_constant_per_s": {"rev-vdW-DF2": [-3.8, -1.4, 0.3], "r²SCAN+rVV10": [-2.8, -0.6, 1.0], "optB88-vdW": [-5.6, -2.9, -0.9], "RPBE": [-7.5, -4.4, -2.2], "range": [4.7, 3.8, 3.2], "range_without_RPBE": [2.8, 2.3, 1.9]}}, "backward": {"rev-vdW-DF2_zero_point_change_to_the_top_eV": -0.06, "rev-vdW-DF2_prefactor_over_the_top_at_300_°C_per_s": "7.3e+12", "log10_rate_constant_per_s": {"rev-vdW-DF2": [3.6, 5.3, 6.4], "r²SCAN+rVV10": [2.8, 4.6, 5.9], "optB88-vdW": [3.3, 5.0, 6.2], "RPBE": [2.5, 4.3, 5.6], "range": [1.1, 1.0, 0.8], "range_without_RPBE": [0.8, 0.7, 0.5]}}, "from_the_gas": {"about": "Of an ideal gas that is trapped at every collision, and then either leaves or takes this step, on 15 sites a nm². It assumes a free way to where the path begins, which may be a ready hole in the layer, so the real chance may be orders of magnitude lower.", "collisions_per_site_and_s_at_10_Pa": [57000.0, 52000.0, 48000.0], "log10_chance_per_collision_if_the_way_in_is_free": {"rev-vdW-DF2": [-16.0, -13.5, -11.7], "r²SCAN+rVV10": [-15.0, -12.7, -11.1], "optB88-vdW": [-17.5, -14.7, -12.8], "RPBE": [-20.4, -17.1, -14.8], "range": [5.4, 4.4, 3.7], "range_without_RPBE": [2.5, 2.0, 1.7]}}}, "in_rev-vdW-DF2": {"apart": {"H2*": "it lies clear of the slab", "H*": "H to 1 Pt"}, "along_the_path": {"before": {"eV_against_the_top_on_the_structures_mesh": -1.39, "parting_H1–H2_Å": 0.75, "bonded": "it lies clear of the slab"}, "top": {"eV_against_the_top_on_the_structures_mesh": 0.0, "parting_H1–H2_Å": 1.13, "bonded": "H to 2 Pt; H to 1 Pt"}, "after": {"eV_against_the_top_on_the_structures_mesh": -0.88, "parting_H1–H2_Å": 2.4, "bonded": "H to 2 Pt (×2)"}}, "at_the_top": {"bonds_to_the_slab_Å": {"H1–Pt(s)": [1.78, 1.97], "H2–Pt(s)": [1.66]}, "bader_charge_e": 0.09, "bader_charges_e": {"H1": 0.05, "H2": 0.04}, "work_function_eV": {"the_layer_alone": 6.65, "with_it": 6.65}, "wavenumbers_cm-1": "573i 454 546 606 1294 1884", "to_the_nearest_spectators_Å": ["H2–F(l) 2.51", "H1–F(l) 2.62", "H2–F(l) 2.75"], "structure_Å": "H1 0.00 0.00 -0.86; H2 0.93 -0.38 -0.33; Pt(s) 1.27 -0.64 -1.93; Pt(s) -1.53 0.63 -1.92; F(l) 2.83 1.12 0.31; F(l) 0.07 2.30 0.40; F(l) 0.04 -2.95 0.08"}}, "doubts": ["Some of these results are doubtful; see the notes after them."], "notes_on_the_results": {"doubts": ["H2*, with the layer, moves an atom of the slab by about 2.08 Å, so it doesn't simply lie on the face as that was cut.", "In rev-vdW-DF2 2 of 6 starts of H2* didn't stay as they were. The lowest of those moved an atom of the surface by 2.3 Å, 1.21 eV above the given state.", "In rev-vdW-DF2 1 of 5 starts of H2* on the clean face didn't stay as they were. The lowest of those left the surface or changed its bonds, 0.01 eV above the given state.", "H*, with the layer, moves an atom of the slab by about 2.17 Å, so it doesn't simply lie on the face as that was cut.", "In rev-vdW-DF2 4 of 5 starts of H* didn't stay as they were. The lowest of those moved an atom of the surface by 2.4 Å, 0.81 eV below the given state, which may be short-lived.", "The top, with the layer, moves an atom of the slab by about 2.09 Å, so it doesn't simply lie on the face as that was cut.", "The top is taken against the reactant's rearranged layer too.", "The layer itself may not last. In rev-vdW-DF2 a structure of it in which one of the slab's atoms left its site lay 1.32 eV lower, and was set aside."]}, "run_times": ["a search for a fragment's layers with the learned potential PET-MAD (120 atoms): 4,439 s on 16 vCPUs (AMD EPYC).", "anneals by molecular dynamics, and relaxations with a learned potential, and not DFT (114 atoms): 96 s on one shared H100.", "relaxations with a learned potential, and not DFT (114 atoms): 2 s on one shared H100.", "rev-vdW-DF2 relaxation of a slab in our DFT code, 5 runs (114 atoms): 130 to 438 s each on 16 vCPUs (AMD EPYC, Intel Xeon).", "rev-vdW-DF2 single point on a slab in our DFT code, with a search for lower electronic states, 5 runs (114 to 116 atoms): 30 to 683 s each on 16 vCPUs (AMD EPYC, Intel Xeon).", "a search for a fragment's poses with the learned potential PET-MAD (98 atoms): 103 s on 16 vCPUs (AMD EPYC).", "a search for a step's saddles with the learned potential PET-MAD, 3 runs (98 to 116 atoms): 1,662 to 3,386 s each on 16 vCPUs (AMD EPYC, Intel Xeon).", "a search for a fragment's poses among spectators with the learned potential PET-MAD (116 atoms): 1,412 s on 16 vCPUs (Intel Xeon).", "rev-vdW-DF2 search for a saddle and its ends in our DFT code, with the learned potential PET-MAD choosing the steps, 3 runs (116 atoms): 874 to 2,459 s each on 16 vCPUs (AMD EPYC, Intel Xeon).", "r²SCAN+rVV10 single point on a slab in our DFT code, with a search for lower electronic states, 3 runs (114 to 116 atoms): 260 to 551 s each on 16 vCPUs (AMD EPYC, Intel Xeon).", "optB88-vdW single point on a slab in our DFT code, with a search for lower electronic states, 3 runs (114 to 116 atoms): 61 to 67 s each on 16 vCPUs (AMD EPYC, Intel Xeon).", "RPBE single point on a slab in our DFT code, with a search for lower electronic states, 3 runs (114 to 116 atoms): 50 to 54 s each on 16 vCPUs (AMD EPYC, Intel Xeon).", "rev-vdW-DF2 force constants of an adsorbate by finite differences in our DFT code (116 atoms): 387 s on 16 vCPUs (AMD EPYC)."]}